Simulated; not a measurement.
{"formula": "HoMn2", "space_group": "P6_3/mmc", "property": "altermagnetism and spin splitting", "method": {"name": "r²SCAN", "program": "our DFT code", "known_error": "Its classing of a given order agreed with a second analysis for all 137 antiferromagnets in our tests, so it is as sure as the calculated order and structure."}, "notes": ["The class leaves out the moments of the 4f electrons that are held in the core, and so holds only while those have no order of their own.", "The remaining notes are on the crystal's structure and ground state.", "A real form can lie above another if it is made at high pressure or temperature. DFT can also misrank two forms, as r²SCAN puts rutile above anatase, and hcp Co above bcc.", "Ho is calculated as trivalent, with its 4f electrons held in the core, so their moment and levels are left out. Its PAW file is pslibrary's, regenerated with an added f projector that was set by agreement with VASP.", "r²SCAN can give a metal moments that are too large, or that the real one lacks, and can choose the wrong order.", "r²SCAN's large moments on Mn made several metals' volumes over 5% too large in our tests."], "caution": "The crystal's structure or ground state is in some doubt; see the notes after the results.", "structure": {"cell": {"a": 5.498, "c": 9.02}, "sites": [["Ho", "4f", "1/3", "2/3", 0.0622], ["Mn", "2a", 0, 0, 0], ["Mn", "6h", 0.8325, 0.665, 0.25]], "relaxed_in": "r²SCAN", "starting_structure": "a calculated one from the Materials Project"}, "values": {"is_altermagnet_without_4f_moments": false, "largest_spin_moment_within_a_sphere_without_4f_moments_μB": 3.85, "best_other_order_less_best_altermagnet_meV_per_magnetic_atom": -178}, "ground_state": {"method": "r²SCAN", "program": "our DFT code", "energy_above_hull_meV_per_atom": 11, "magnetic_order_without_4f_moments": "antiferromagnetic"}, "notes_on_the_results": {"notes": ["In the calculated order, spins are opposed in 2/3 of the Mn2–Mn2 pairs at 2.73 Å and in 2/3 of the Mn1–Mn2 pairs at 2.76 Å. An element's sites are numbered as they come in the structure. The real crystal's pattern can be another.", "It isn't an altermagnet, since a translation takes one spin's atoms to the other's, which makes the two spins' bands the same at every k-point. Of the orders that were searched, the best altermagnet lies 178 meV per Mn higher. That compares the best order of each sort on the structure and k-points of the search's rougher runs, and so leaves out what each gains by relaxing.", "The remaining notes are on the crystal's structure and ground state.", "The crystal lies 11 meV per atom above another structure of this formula, a measured one (COD 1541173) in space group Fd-3m.", "A non-collinear magnetic order, of which none was calculated, is likely to be lower.", "In its magnetic order, a distortion strains the crystal by up to 0.5% and shifts atoms by up to 0.09 Å, which is averaged out in the structure that is given."]}}